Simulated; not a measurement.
{"formula": "Au3Cd5", "space_group": "I4/mcm", "property": "Mössbauer parameters", "of": {"nucleus": "197Au"}, "method": {"name": "r²SCAN", "program": "dft", "known_error": "Those of linear gold(I) were 11 to 38% too small, and those of square-planar gold(III) up to 1.9 mm/s off, most of all where the measured one is near zero."}, "notes": ["Spin–orbit coupling is left out, which can move the gradients at and beside Au. In our tests it moved some heavy elements' by next to nothing, and Bi's in Bi₂Se₃ by over half.", "The line was fitted to shifts from −1.47 to +2.45 mm/s, so one outside that range may be further off."], "structure": {"cell": {"a": 10.8, "c": 5.428}, "sites": [["Au", "4a", 0, 0, 0.25], ["Au", "8h", 0.165, 0.665, 0], ["Cd", "4b", 0, 0.5, 0.25], ["Cd", "16k", 0.0797, 0.2247, 0]], "relaxed_in": "r²SCAN", "starting_structure": "a measured one from the Crystallography Open Database"}, "values": {"sites": {"Au1": {"isomer_shift_mm_per_s": null, "quadrupole_splitting_mm_per_s": -3.17, "Vzz_1e21_V_per_m2": -29.9, "asymmetry": 0, "Vzz_axis": "along c (towards a neighbouring Au)"}, "Au2": {"isomer_shift_mm_per_s": null, "quadrupole_splitting_mm_per_s": -1.11, "Vzz_1e21_V_per_m2": -10.2, "asymmetry": 0.37, "Vzz_axis": "at right angles to c"}}}, "ground_state": {"method": "r²SCAN", "program": "dft", "energy_above_hull_meV_per_atom": 0, "magnetic_order": "none"}, "notes_on_the_results": {"notes": ["The parameters are for atoms at rest. Velocities are for the γ ray of 77.3 keV. The splitting has the sign of eQVzz, for the ground level's tabulated quadrupole moment Q of +547 mb (Stone, IAEA, INDC(NDS)-0833, 2021). A site's number counts its element's sites in the structure's order.", "At Au1 the isomer shift comes out as +2.71 mm/s.", "At Au2 the isomer shift comes out as +3.12 mm/s.", "By Löwdin's projections in the DFT code, Au1's d orbitals hold 9.79 electrons, and dxy + dx²−y² − (dxz + dyz)/2 − dz² is +0.04, with z along the axis of Vzz; Au2's d orbitals hold 9.82 electrons, and dxy + dx²−y² − (dxz + dyz)/2 − dz² is +0.02, with z along the axis of Vzz. These counts move charge from anions to cations, so they compare only between sites with like neighbours, and to about 0.03 electron. A positive imbalance makes Vzz more positive, but uneven p orbitals, which aren't counted, often outweigh it.", "The isomer shift is against a source in Pt, from the density at the nucleus by a straight line that is fitted to the measured shifts of 12 sites. It misses those by nearly a fifth of their range, so the shift isn't given as a value."]}, "run_times": {"this_property": ["r²SCAN single point with electric field gradients (16 atoms, 648 k-points): 94 s on 4 vCPUs (Intel Xeon).", "r²SCAN single point with electric field gradients on a coarser k-mesh as a check (16 atoms, 320 k-points): 75 s on 4 vCPUs (Intel Xeon).", "r²SCAN single point (16 atoms, 320 k-points): 76 s on 4 vCPUs (AMD EPYC).", "Together these used 16 vCPU-minutes."]}}